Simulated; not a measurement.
{"formula": "AgCrZrS4", "space_group": "P2", "property": "relaxed structure and formation energy", "method": {"name": "r²SCAN", "program": "dft", "known_error": "On compounds other than oxides and halides in our tests, it missed measured formation enthalpies by 0.06 eV per atom and volumes by 1.6% on average. Its competing phases and elements may have used any of our builds. Put on one zero, their energies agreed within 0.13 meV per atom in nine of ten, but about one magnetic run in fifty ended in another state."}, "notes": ["The hull is built from a list of measured and predicted phases of these elements, in the same method. Most of those were relaxed by a learned potential and then loosely by DFT, which in a few left the potential's cell as it was.", "In our tests the cohesive energies of 22 transition metals missed by 0.4 eV per atom on average, and a compound carries its elements' errors in proportion.", "A label such as Ag1 counts that element's sites, in the structure's order.", "The formation energy is relative to fcc Ag, antiferromagnetic bcc Cr, ω-Zr (lower in r²SCAN than its usual form) and orthorhombic S₈.", "The relaxed crystal is itself among the listed phases, one from the Materials Project.", "Its gap is called direct or indirect in the zone of the magnetic cell, which is twice as large as the crystal's primitive cell and folds its bands.", "r²SCAN can choose the wrong magnetic order, or give one to a crystal that really has none."], "caution": "Some of these results are doubtful; see the notes after them.", "values": {"formation_energy_eV_per_atom": -1.166, "energy_above_hull_meV_per_atom": 28, "cohesive_energy_eV_per_atom": 4.57, "band_gap_eV": 1.12, "gap_is_direct": false, "least_direct_gap_eV": 1.2, "density_g_per_cm3": 4.36, "volume_Å3_per_atom": 20.62, "magnetic_order": "antiferromagnetic", "kind_of_order_is_decided_in_this_method": true, "net_moment_μB_per_formula_unit": 0.0, "dimensions_of_bonding": 3, "is_polar": true, "nearest_neighbours_Å": {"Cr–S": 2.43, "Zr–S": 2.51, "Ag–S": 2.57}, "neighbours": {"Ag1": "6 S (2 at 2.64, 2 at 2.65 and 2 at 3.31 Å), 1 Ag at 3.13 Å and 2 Zr at 3.31 Å [AgS₆ octahedron, uneven bonds, angles 74 to 123°; 2 more S at 3.82 Å]", "Ag2": "6 S (2 at 2.57, 2 at 2.71 and 2 at 2.98 Å) and 1 Ag at 3.13 Å [AgS₆ octahedron, uneven bonds, angles 74 to 109°]", "Cr1 and Cr2": "6 S at 2.43 to 2.46 Å [CrS₆ octahedron, angles 85 to 93°]", "Zr1": "6 S (2 at 2.54, 2 at 2.57 and 2 at 2.60 Å) and 2 Ag at 3.31 Å [ZrS₆ octahedron, angles 84 to 94°]", "Zr2": "6 S (2 at 2.51, 2 at 2.57 and 2 at 2.60 Å) [ZrS₆ octahedron, angles 84 to 94°]", "S1": "1 Cr at 2.46 Å, 2 Zr at 2.57 and 2.60 Å and 2 Ag at 2.71 and 3.31 Å", "S2": "2 Cr at 2.44 and 2.45 Å, 1 Zr at 2.54 Å and 2 Ag at 2.65 and 2.98 Å", "S3": "2 Cr at 2.43 and 2.44 Å, 1 Zr at 2.51 Å and 1 Ag at 2.57 Å", "S4": "1 Cr at 2.44 Å, 2 Zr at 2.57 and 2.60 Å and 1 Ag at 2.64 Å"}, "shortest_distances_of_other_pairs_Å": {"Ag–Cr": 3.27, "Cr–Zr": 3.51, "Cr–Cr": 3.59, "Zr–Zr": 3.67}, "lowest_mixture_of_other_formulas": [{"formula": "AgCrS2", "space_group": "R-3m", "share_of_atoms": 0.571, "formation_energy_eV_per_atom": -0.744, "structure_is_by_analogy": true}, {"formula": "ZrS2", "space_group": "P-3m1", "share_of_atoms": 0.429, "formation_energy_eV_per_atom": -1.793, "structure_is_from": "the Materials Project"}], "energy_above_that_mixture_meV_per_atom": 28}, "structure": {"cell": {"a": 6.195, "b": 7.174, "c": 6.522, "beta": 95.22}, "sites": [["Ag", "1a", 0, 0, 0], ["Ag", "1a", 0, 0.4365, 0], ["Cr", "1b", 0, 0.414, 0.5], ["Cr", "1d", 0.5, 0.1597, 0.5], ["Zr", "1b", 0, -0.0754, 0.5], ["Zr", "1d", 0.5, 0.6495, 0.5], ["S", "2e", 0.1789, 0.656, 0.7224], ["S", "2e", 0.1981, 0.1778, 0.7138], ["S", "2e", 0.3048, 0.3971, 0.2905], ["S", "2e", 0.3225, -0.0807, 0.2794]], "relaxed_in": "r²SCAN", "before_relaxation": {"source": "a calculated one from the Materials Project", "space_group": "P2", "cell": {"a": 6.122, "b": 7.145, "c": 6.565, "beta": 92.22}, "sites": [["Ag", "1a", 0, 0, 0], ["Ag", "1a", 0, 0.4871, 0], ["Cr", "1b", 0, 0.4914, 0.5], ["Cr", "1d", 0.5, 0.2457, 0.5], ["Zr", "1b", 0, 0.0098, 0.5], ["Zr", "1d", 0.5, 0.7287, 0.5], ["S", "2e", 0.1638, 0.7347, 0.7223], ["S", "2e", 0.1868, 0.2574, 0.7179], ["S", "2e", 0.316, 0.4781, 0.2867], ["S", "2e", 0.3376, 0.0025, 0.2801]]}}, "notes_on_the_results": {"notes": ["DFT reaches this structure both by itself and after a learned potential has taken the relaxation's first steps. No distortion of lower symmetry was looked for, except any that an order of spins or orbitals brings, so the crystal may be unstable against one.", "The crystal's relaxation moved far from the starting structure.", "Through its 6 S, Ag1 shares faces with 2 Zr, edges with 2 Ag, and corners with 8 Cr and 4 Zr. Through its 6 S, Ag2 shares faces with 2 Cr, edges with 2 Ag, and corners with 4 Cr and 8 Zr. Through its 6 S, Cr1 shares faces with 2 Ag, edges with 2 Cr and 4 Zr, and corners with 4 Ag. Through its 6 S, Cr2 shares edges with 2 Cr and 4 Zr, and corners with 8 Ag. Through its 6 S, Zr1 shares faces with 2 Ag, edges with 4 Cr and 2 Zr, and corners with 4 Ag. Through its 6 S, Zr2 shares edges with 4 Cr and 2 Zr, and corners with 8 Ag.", "Another structure of this formula, one from the Materials Project in space group Imma, lies 22 meV per atom below the crystal. That structure has a formation energy of −1.188 eV per atom and 20.6 Å³ per atom, and is listed with 14 atoms in its primitive cell. On its own mesh of k-points, that structure's gap is 0.9 eV in r²SCAN (a full calculation may find another magnetic order, and a gap that differs by about 1 eV).", "The AgCrS₂ in the mixture lies 14 meV per atom below a measured form, which is in space group R3m (COD 1534298).", "Without a U, the gap in r²SCAN of a compound with moments on an open d shell can be several times too narrow."]}, "run_times": {"relaxation_and_ground_state": ["The learned potential PET-OMat, first guess at the structure, which DFT may not use (14 atoms): 11 s on 4 vCPUs (AMD EPYC).", "r²SCAN single point, 7 runs (14 atoms): from 14 s (36 k-points, light settings) to 27 s (36 k-points, spin-polarised) on 4 vCPUs (Intel Xeon), summing to 2.5 min.", "r²SCAN single point, 13 runs (spin-polarised): from 13 s (28 atoms, 18 k-points, light settings) to 68 s (28 atoms, 72 k-points) on 16 vCPUs (Intel Xeon), summing to 5.0 min.", "r²SCAN relaxation, 2 runs (14 atoms, spin-polarised): 19 s (24 k-points, 6 steps) and 28 s (36 k-points, 7 steps) on 16 vCPUs (Intel Xeon).", "r²SCAN single point with band energies, 2 runs (28 atoms, 72 k-points, spin-polarised): 1.9 min (bands at 66 k-points) and 2.3 min (bands at 40 k-points) on 16 vCPUs (Intel Xeon).", "Together these used 2.8 vCPU-hours."]}}